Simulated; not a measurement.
{"formula": "HgZn3Te4", "space_group": "Pmn2_1", "property": "surface energy and band edges", "of": {"face": "(1 1 0)", "termination": "ZnTe, with Te at 0.44 Å beneath it as cut"}, "method": {"name": "r²SCAN+rVV10 on a slab, with HSE06 for the band edges that are marked so", "program": "dft", "known_error": "In our tests on ten faces, ionisation energies were on average 0.4 eV off in HSE06 and 0.8 in r²SCAN, and up to 1.1 and 1.7 too low (MgO), and seven faces' affinities 0.3 and 0.4 eV off on average, and up to 0.9 and 1.2; the surface energy is untested."}, "notes": ["The cut breaks 7.2 Zn–Te (2.62 to 2.64 Å) bonds per nm², for the two new faces together.", "The slab is bare and stoichiometric. A learned potential (PET-OMat) chose its cut and starting positions, from which r²SCAN+rVV10 relaxed it, with its middle held. A reconstruction may have been missed.", "The remaining notes are on the crystal's structure and ground state.", "Without spin–orbit coupling, a narrow gap in r²SCAN+rVV10 of a compound of Sb, Te, Hg or Tl can be too wide as well as too narrow.", "With spin–orbit coupling a gap in r²SCAN+rVV10 is usually too narrow, so it needn't be nearer the real one than the gap without."], "values": {"surface_energy_J_per_m2": 0.38, "ionisation_energy_eV": 5.21, "electron_affinity_eV": 4.02, "ionisation_energy_hse06_eV": 5.45, "electron_affinity_hse06_eV": 3.8, "gap_at_face_eV": 1.18, "tensile_surface_stress_averaged_over_directions_N_per_m": 0.3, "outer_atoms_move_out_from_slab_middle_A": {"Zn": -0.64, "Te": 0.14}}, "structure": {"cell": {"a": 8.719, "b": 7.549, "c": 7.193}, "sites": [["Hg", "2a", 0, 0.1658, 0], ["Zn", "2a", 0, 0.8273, 0.4953], ["Zn", "4b", 0.2496, 0.335, 0.4935], ["Te", "2a", 0, 0.1617, 0.3906], ["Te", "2a", 0, 0.8155, 0.8617], ["Te", "4b", 0.2388, 0.6594, 0.3604]], "relaxed_in": "r²SCAN+rVV10", "starting_structure": "a calculated one from the Alexandria database", "slab": {"atoms": 48, "thickness_A": 17.1, "surface_cell": {"a": 7.19, "b": 11.53, "gamma": 90.0}}}, "ground_state": {"method": "r²SCAN+rVV10", "program": "dft", "energy_above_hull_meV_per_atom": 9, "magnetic_order": "none"}, "notes_on_the_results": {"notes": ["The values leave out spin–orbit coupling, which takes the crystal's gap from 1.18 to 0.93 eV, and can move both band edges.", "Another cut of this face gives 0.35 J/m²."]}, "run_times": {"this_property": ["The learned potential PET-OMat, first guess at the structure, which DFT may not use (16 atoms): 12 s on 4 vCPUs (Intel Xeon).", "The learned potential PET-OMat, screening and relaxations of candidate slabs, 4 runs (at most 128 atoms): from 53 s (1 face) to 5.5 min (13 faces) on 16 vCPUs (AMD EPYC), summing to 9.1 min.", "r²SCAN+rVV10 relaxation in a fixed cell, 2 runs (32 atoms, 6 k-points, cell with vacuum): 76 s (5 steps) and 1.9 min (6 steps) on 4 vCPUs (Intel Xeon 6975P-C).", "r²SCAN+rVV10 relaxation in a fixed cell (32 atoms, 9 k-points, cell with vacuum, 4 steps): 43 s on 16 vCPUs (Intel Xeon).", "r²SCAN+rVV10 single point, 3 runs (32 atoms, cell with vacuum): from 15 s (9 k-points) to 19 s (6 k-points) on 16 vCPUs, summing to 50 s.", "r²SCAN+rVV10 single point, 3 runs (16 atoms): from 22 s (3×3×3 k-mesh) to 33 s (30 k-points) on 4 vCPUs (Intel Xeon), summing to 88 s.", "r²SCAN+rVV10 relaxation in a fixed cell, 7 runs (cell with vacuum): from 31 s (32 atoms, 6 k-points, 6 steps) to 59 s (48 atoms, 6 k-points, 5 steps) on 16 vCPUs (AMD EPYC), summing to 5.6 min.", "r²SCAN+rVV10 single point, 9 runs (cell with vacuum): from 14 s (32 atoms, 4 k-points) to 39 s (48 atoms, 9 k-points) on 16 vCPUs (AMD EPYC), summing to 4.0 min.", "r²SCAN+rVV10 single point, 4 runs (32 atoms, 4 k-points, cell with vacuum): 29 to 57 s each on 4 vCPUs (AMD EPYC), summing to 3.0 min.", "r²SCAN+rVV10 single point with band energies, 5 runs (48 atoms, cell with vacuum): from 74 s (9 k-points, bands at 16 k-points) to 1.7 min (9 k-points, bands at 20 k-points) on 16 vCPUs (AMD EPYC), summing to 6.9 min.", "r²SCAN+rVV10 single point with band energies, 2 runs (16 atoms, bands at 1 k-point): 15 s (3×3×3 k-mesh) and 18 s (36 k-points) on 4 vCPUs (AMD EPYC).", "HSE06 single point with band energies (16 atoms, 36 k-points, bands at 2 k-points): 33 s on 32 vCPUs (AMD EPYC).", "HSE06 single point, 5 runs (32 atoms, 4 k-points, cell with vacuum): 60 to 87 s each on 16 vCPUs (AMD EPYC), summing to 6.1 min.", "Together these used 9.7 vCPU-hours.", "These runs were for 5 cuts of its faces together."]}}